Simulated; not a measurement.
{"formula": "MoMn2", "space_group": "Fd-3m", "property": "magnetocrystalline anisotropy and orbital moments", "method": {"name": "r²SCAN with spin–orbit coupling, in the projected form, by second variation, summed by tetrahedra, without the spins' canting", "program": "dft", "known_error": "On 20 ferromagnetic metals in our tests, given their measured structures and orders, it had the measured easy direction for 16 and the anisotropy constant within a factor of two for 10, but another order can reverse its sign. r²SCAN has no unique form for spins that can tilt. On 60 random magnets with small cells, in the DFT code but with smearing, older PAW data and coarser k-meshes, the spin–orbit part in its multicollinear form, which we trust less, differed from the projected form's by a median of 21%, and had the other sign for 6."}, "notes": ["The anisotropy is for 0 K, and includes the dipolar energy. We haven't tested the orbital moments against measurements.", "The remaining notes are on the crystal's structure and ground state.", "r²SCAN can give a metal moments that are too large, or that the real one lacks, and can choose the wrong order."], "caution": "The crystal's structure or ground state is in some doubt; see the notes after the results.", "structure": {"origin_choice": 2, "cell": {"a": 6.901}, "sites": [["Mo", "8a", 0.125, 0.125, 0.125], ["Mn", "16d", 0.5, 0.5, 0.5]], "relaxed_in": "r²SCAN", "starting_structure": "a calculated one from the Open Quantum Materials Database"}, "values": {"anisotropy_constant_MJ_per_m3": -2.7, "anisotropy_energy_meV_per_magnetic_atom": -0.35, "easy_plane_at_right_angles_to": "a", "direction_is_clear_of_the_k_point_error": true, "orbital_moments_μB": {"spins along a": {"Mn": 0.008}, "spins along b": {"Mn": 0.011}}}, "ground_state": {"method": "r²SCAN", "program": "dft", "energy_above_hull_meV_per_atom": 128, "magnetic_order": "antiferromagnetic"}, "notes_on_the_results": {"notes": ["In the calculated order, spins are opposed in 2/3 of the Mn–Mn pairs at 2.44 Å. The real crystal's pattern can be another.", "Spin–orbit coupling is added to the collinear state by second variation. In r²SCAN the spin moments within atomic spheres are Mn ±2.93 μB.", "The spins lie in the plane at right angles to a. Along a they cost 0.347 meV per magnetic atom more, so K = −2.70 MJ/m³, to within about 0.06 from the k-points and how they are summed. The order has less symmetry than the crystal, and this is for the domain whose spins are reversed by the shortest step along [101] and kept by that along [011].", "In meV per magnetic atom, the energy along b less that along a is made of −0.372 from spin–orbit coupling in second variation with smearing, −0.015 from removing the smearing and +0.040 from the dipolar fields between the atoms (without a sample's shape). Half the change in each element's spin–orbit energy is Mo −0.295, Mn −0.075. That splits what two elements cause together equally between them, and would add up to the first part if second order were exact.", "Orbital moments are means over a site's atoms, projected on orthogonalised (Löwdin) atomic orbitals, in second variation, and positive where parallel to the atom's spin.", "The dipolar part is summed over the spin density of the run without spin–orbit coupling. It leaves out each atom's field on itself, taking an atom to be all the points that lie nearest to it.", "In its projected form, r²SCAN sees the spin density only along the direction that is being tested, so a tilt of the spins away from that direction has no exchange field. Symmetry lets the spins cant when they lie along some of these directions. The projected form leaves out the energy of that canting, which can exceed the whole anisotropy, and reverse its sign.", "The finest k-mesh has 2,048 points. The directions' energies are summed on it by tetrahedra, which have no smearing but converge more slowly with the k-mesh. The density, the spin and orbital moments and the elements' shares have a Gaussian smearing of 0.1 eV. The PAW data and the cutoff, of 528 eV, are the defaults of the DFT code.", "The remaining notes are on the crystal's structure and ground state.", "Another structure of this formula, one built by analogy with a form of MoFe₂, in space group P6_3/mmc, lies 29 meV per atom below the crystal.", "In its magnetic order, a distortion strains the crystal by up to 0.5% and shifts atoms by up to 0.06 Å, which is averaged out in the structure that is given."]}, "run_times": {"this_property": ["r²SCAN single point (12 atoms, 256 k-points, spin-polarised): 54 s on 4 vCPUs (Intel Xeon).", "NumPy and SciPy, dipolar sum over the spin density: 10 s on 4 vCPUs (Intel Xeon).", "r²SCAN single point with force-theorem magnetic anisotropy, continued from the converged state (12 atoms, 256 k-points, 2,048-point k-mesh for the non-self-consistent bands, spin-polarised): 9.4 min on 4 vCPUs (Intel Xeon).", "Together these used 42 vCPU-minutes."]}}